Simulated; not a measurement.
{"formula": "Cu3NiF6", "space_group": "C2/m", "property": "electric field gradients and quadrupole couplings", "method": {"name": "r²SCAN+U (U = 3 eV on Cu and 2.4 eV on Ni)", "program": "our DFT code", "known_error": "In our tests on 74 crystals, none a known magnet or with a U, 83 quadrupole couplings lay typically 10% from the measured ones, but small ones can be far off, and in four salts with nearly degenerate d orbitals Fe's Mössbauer splittings were mostly 1.6 to 3 times too large."}, "notes": ["The gradients are for atoms at rest. Vzz is the tensor's principal value of largest size. A coupling is the size of eQVzz/h, for the isotope's tabulated quadrupole moment Q (Stone, IAEA, INDC(NDS)-0833, 2021). A site's number counts its element's sites in the structure's order.", "The gradient at Ni is less sure than the known error says. In our repeats of gradients over 0.3 × 10²¹ V/m² that passed our other checks, our DFT code's and VASP's sizes differed by over a quarter at 17 of 48 sites of Ni and 12 of 44 of Ir, against 4% of all others.", "The gradients are those of the magnetic state, whose order, uneven filling of the orbitals or slight distortion can give a site a gradient or an asymmetry that the structure's symmetry forbids. Where it makes a site's atoms differ, the largest is given. An NQR line leaves out the hyperfine field of that order, which would split it.", "The remaining notes are on the crystal's structure and ground state.", "In our tests on five chlorides and bromides, the gap in r²SCAN with a U was up to 1.5 eV too narrow. We have tested no fluoride, whose gap may be several eV too narrow.", "r²SCAN+U can choose the wrong magnetic order, or give one to a crystal that really has none.", "Where Cu is beyond divalent, the gap and the moments can be false: r²SCAN with a U gave both to LaCuO₃, whose films are paramagnetic metals (Wang et al., arXiv:2504.07369, 2025)."], "caution": "Some of these results are doubtful; see the notes after them.", "values": {"sites": {"Cu1": {"Vzz_1e21_V_per_m2": 22.0, "asymmetry": 0.16, "Vzz_axis": "towards a neighbouring F", "isotope": "63Cu", "quadrupole_coupling_size_MHz": 117, "highest_NQR_line_MHz": 58.8}, "Cu2": {"Vzz_1e21_V_per_m2": -7.22, "asymmetry": 0.52, "Vzz_axis": "towards a neighbouring F", "isotope": "63Cu", "quadrupole_coupling_size_MHz": 38.4, "highest_NQR_line_MHz": 20.1}, "Ni": {"Vzz_1e21_V_per_m2": -2.6, "asymmetry": 0.04, "isotope": "61Ni", "quadrupole_coupling_size_MHz": 10.2, "highest_NQR_line_MHz": 5.09}, "F1": {"Vzz_1e21_V_per_m2": 15.4, "asymmetry": 0.15}, "F2": {"Vzz_1e21_V_per_m2": -8.61, "asymmetry": 0.84}}}, "structure": {"cell": {"a": 5.077, "b": 11.275, "c": 4.779, "beta": 100.74}, "sites": [["Cu", "2a", 0, 0, 0], ["Cu", "4f", 0.25, 0.25, 0.5], ["Ni", "2d", 0, 0.5, 0.5], ["F", "4i", 0.2325, 0, 0.7469], ["F", "8j", 0.2309, 0.3782, 0.7426]], "relaxed_in": "r²SCAN+U (U = 3 eV on Cu and 2.4 eV on Ni)", "starting_structure": "a calculated one from the Alexandria database"}, "ground_state": {"method": "r²SCAN+U", "program": "our DFT code", "energy_above_hull_meV_per_atom": 154, "magnetic_order": "antiferromagnetic"}, "notes_on_the_results": {"notes": ["By Löwdin's projections, Cu1's d orbitals hold 9.16 electrons, and dxy + dx²−y² − (dxz + dyz)/2 − dz² is +0.79, with z along the axis of Vzz; Cu2's d orbitals hold 9.77 electrons, and dxy + dx²−y² − (dxz + dyz)/2 − dz² is +0.20, with z along the axis of Vzz. These counts move charge from anions to cations, so they compare only between sites with like neighbours, and to about 0.03 electron. A positive imbalance makes Vzz more positive, but uneven p orbitals, which aren't counted, often outweigh it.", "Where the asymmetry is near 1, Vzz's sign and axis say little.", "The remaining notes are on the crystal's structure and ground state.", "The crystal's relaxation moved far from the starting structure.", "The crystal's relaxation began in space group P-1 with 10 atoms in the primitive cell, and ended within 0.03 Å of the higher symmetry of space group C2/m.", "The lowest calculated mixture of competing phases rests on the fitted energy of Cu, with which that metal's compounds are usually off by 0.1 eV for each of its atoms, and seldom by over 0.3. Alloys and other metal-rich compounds of Cu are left out in r²SCAN+U, and one of them might lower the mixture.", "The electrons with a U may settle in several states, and this is the lowest that a search found in this cell."]}, "run_times": {"this_property": ["Our DFT code, r²SCAN+U single point with electric field gradients (20 atoms, 144 k-points, spin-polarised): 37 s on 16 vCPUs (AMD EPYC).", "Our DFT code, r²SCAN+U single point (20 atoms, 144 k-points, spin-polarised): 47 s on 16 vCPUs (AMD EPYC).", "Together these used 22 vCPU-minutes."]}}